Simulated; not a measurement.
{"step": "Mo((CH3)3CN)2(N(CH3)2)2* + O* → Mo(CH3C(CH2)(CH3)N)((CH3)3CN)(N(CH3)2)2* + OH*", "covered_by": "O*, 8 in the cell, or 4.6 a nm²", "face": "Mo(110)", "about": "Part of a network of reactions for the thermal atomic layer deposition of Mo on itself. The slab was cut from the crystal at rev-vdW-DF2's lattice (a = 3.149 Å), and is 6.7 Å thick, with its lowest 50% of atoms held. In rev-vdW-DF2's tests of this slab with Cl, CO and an adatom, a finer k-mesh than the energies' moved an energy of adsorption by up to 0.03 eV (1.5%), a wider cell (where the site was the same) by 0.02 eV (0.8%), and more held layers by 0.02 eV (0.9%), where the percentages are of those energies' mean size. ", "method": "Plane-wave PAW DFT in our DFT code. rev-vdW-DF2 made the structures and vibrations, from starts that learned potentials proposed, and r²SCAN+rVV10, optB88-vdW and RPBE are single points on those structures. optB88-vdW is close kin to rev-vdW-DF2, so their agreement shows little. RPBE has no dispersion, so it binds large fragments too weakly, to the slab and to each other. A star marks what is adsorbed. Energies are electronic, with no zero-point energy unless they say so. PET-MAD ran with D3 dispersion. The slab is Mo100, with its lowest 50 atoms held, in a cell of 1.75 nm² by 25 Å, with a dipole correction. Its k-mesh is 2×2 shifted for structures and 3×3 for energies, which are extrapolated from a Gaussian smearing of 0.2 eV. Each energy had a search for lower electronic states. rev-vdW-DF2's also tested for a magnet, and the other methods have spin only where it found one. In a bond or a structure the slab's atoms are marked (s) and the layer's (l), and z is from the slab's highest atom under the layer alone. Atoms count as bonded within 1.22 times the sum of their covalent radii plus 0.1 Å, and hollows of different stacking aren't told apart. Wavenumbers are with the slab held still, so by the reduced mass the stretch of a bond to one of its atoms is too low, by up to about half where that atom is much the lighter. The layer is held still too, so the stretch of a heavy atom's bond to one of its light atoms can be several times too low. The layer's copies are spectators, and whatever the equation names is added to them. Every structure has that same count, which stay whole on the slab but are arranged anew, and its energy is taken against the layer alone, as its own search arranged it, which needn't be the lowest way. What is added can squeeze the spectators into the rest of a small cell, which can cost more than on a wide face at this coverage. Only a metal atom that is added, bare or in a complex, may bond to spectators, and not if one of its ligands is their like. Any other bond to one counts as another species, and so as another step. Whether such a layer would form, or last at a process's temperature, isn't tested here. Each reactant and product is at its lowest found, in a cell of its own with the whole layer. But Mo((CH3)3CN)2(N(CH3)2)2* was sought by landing the free molecule, so a lower form may lie behind a barrier. A path may pass through such a form, and the values still count from the given one.", "the_layer_alone_in_rev-vdW-DF2": {"copies_by_their_bonds": {"O to 3 Mo": 8}}, "search": "The learned potential PET-MAD began 18 scans and 40 guesses with the bonds half made, tried tops in 64 further arrangements of the spectators, and refined the lowest. A further search put DFT's top on the clean face among the spectators. DFT tried only the lowest few paths, and a lower one may exist. Moves between sites, of the spectators too, are taken to be faster than the step.", "known_errors": ["Against 15 barriers of small molecules on Ru, Rh, Ir and NiAl, derived from measurements (three are those of functionals that match molecular beams, one of them RPBE), the mean absolute error was 0.41 eV (46% of the mean size) in rev-vdW-DF2, 0.50 (55%) in r²SCAN+rVV10, 0.35 (39%) in optB88-vdW and 0.16 (18%) in RPBE. On average rev-vdW-DF2 put the 7 from the gas 0.56 eV (77%) too low, the 5 splittings on the surface 0.29 eV (31%) too low and the 3 recombinations 0.28 eV (22%) too high. In rev-vdW-DF2, 29 differences between them of over 0.2 eV (0.87 on average) were 58% off, and 86% had the right sign. So rev-vdW-DF2 missed our pass mark (0.2 eV and 25%, with differences under 50% off and 85% right in sign). RPBE met it. Trends between faces are barely tested. No measured case had a halogen, a precursor or a large ligand, or was on Mo or a silicide.", "In all 26 whole reactions that were checked against tabulated enthalpies (of metal halides, carbonyls and RuO₄), all four methods put the way from the gaseous precursor to the film too far uphill, by a mean 1.6 to 1.9 eV a molecule (47% to 57% of the mean size). Their spread doesn't show this error, and how it's shared among the steps is unknown.", "That check is of clean faces. Among spectators only two values were checked, water's binding among O on Ru and CO's barrier to burning among O on Rh (with 0.44 of a layer, against the measured 0.5), and the mean absolute error was 0.18 eV (20% of the mean size) in rev-vdW-DF2, 0.33 (37%) in r²SCAN+rVV10, 0.18 (21%) in optB88-vdW and 0.27 (30%) in RPBE. These are too few for a pass.", "A lower arrangement may exist. A fragment that is no step's reactant has seldom had such a start.", "Of 161 random states and tops on covered faces, a search twice as long from another seed found one lower by over 0.1 eV for 29 (18%), by 1.12 eV at most, and only a higher one for 25. It found one for 1 of the 2 that had none.", "In 14 random cases with no spin in the narrower cells, VASP's r²SCAN+rVV10 gave the saddles' heights over their two ends within 0.008 eV of this program's on average (1.0% of their mean size), and 0.04 eV at worst."], "outcome": "The top is a saddle that was converged on DFT's forces, with a negative curvature along its mode. DFT relaxations from its two sides gave the structures before and after it. Those could stop at 0.05 eV/Å, so either may be a shelf and no true minimum.", "top_above_the_reactants_eV": {"covered": {"rev-vdW-DF2": 1.91, "r²SCAN+rVV10": 1.96, "optB88-vdW": 2.04, "RPBE": 2.16, "range": "0.25 eV, 12% of their mean size (0.13 eV without RPBE)"}, "clean": {"rev-vdW-DF2": 1.59, "r²SCAN+rVV10": 1.66, "optB88-vdW": 1.64, "RPBE": 1.47}}, "rise_of_the_top_from_the_clean_face_eV": {"rev-vdW-DF2": 1.09, "r²SCAN+rVV10": 1.0, "optB88-vdW": 1.1, "RPBE": 1.73, "range": "0.73 eV, 59% of their mean size (0.10 eV without RPBE)", "signs": "agree"}, "rates": {"about": "By transition-state theory, at kT/h over the highest in free energy of the top and the two sides, with no tunnelling, diffusion or count of equivalent paths. Where two fragments meet, a constant is per site, and is to be multiplied by both coverages. The adsorbate's atoms vibrate harmonically on a rigid slab, with imaginary modes and those under 50 cm⁻¹ raised to that, which understates the entropy of what is loosely bound. They leave out the layer's own vibrations and the entropy of its arrangements. The products apart have no energy here, so no rise to them is counted.", "°C": [200, 300, 400], "forward": {"rev-vdW-DF2_zero_point_change_to_the_top_eV": -0.15, "rev-vdW-DF2_prefactor_over_the_top_at_300_°C_per_s": "1.5e+12", "log10_rate_constant_per_s": {"rev-vdW-DF2": [-6.6, -3.3, -1.0], "r²SCAN+rVV10": [-7.1, -3.7, -1.3], "optB88-vdW": [-8.0, -4.4, -1.9], "RPBE": [-9.3, -5.5, -2.9], "range": [2.7, 2.2, 1.9], "range_without_RPBE": [1.4, 1.1, 0.9]}}}, "in_rev-vdW-DF2": {"apart": {"Mo((CH3)3CN)2(N(CH3)2)2*": "Mo to 4 Mo; N to 1 Mo (×4)", "O*": "O to 3 Mo"}, "along_the_path": {"before": {"eV_against_the_top_on_the_structures_mesh": -1.68, "parting_C16–H18_Å": 1.09, "forming_H18–O48_Å": 2.61, "bonded": "Mo to 4 Mo; N to 1 Mo (×4); O to 3 Mo"}, "top": {"eV_against_the_top_on_the_structures_mesh": 0.0, "parting_C16–H18_Å": 1.55, "forming_H18–O48_Å": 1.11, "bonded": "Mo to 4 Mo; N to 1 Mo (×4); C to 1 Mo; H to 1 Mo; O to 3 Mo"}, "after": {"eV_against_the_top_on_the_structures_mesh": -0.29, "parting_C16–H18_Å": 2.5, "forming_H18–O48_Å": 0.98, "bonded": "Mo to 4 Mo; N to 1 Mo (×4); C to 1 Mo; O to 3 Mo"}}, "at_the_top": {"bonds_to_the_slab_Å": {"Mo1–Mo(s)": [2.67, 2.69, 2.81, 2.86], "N15–Mo(s)": [1.98], "C16–Mo(s)": [2.44], "H18–Mo(s)": [2.09], "N29–Mo(s)": [1.97], "N34–Mo(s)": [2.24], "N43–Mo(s)": [2.21], "O48–Mo(s)": [2.06, 2.08, 2.29]}, "own_bonds_Å": {"C2–C6": 1.55, "C6–C7": 1.54, "C6–C11": 1.54, "Mo1–N15": 2.07, "C6–N15": 1.49, "C16–C20": 1.57, "C20–C21": 1.54, "C20–C25": 1.54, "Mo1–N29": 2.06, "C20–N29": 1.49, "Mo1–N34": 2.18, "C30–N34": 1.46, "N34–C35": 1.47, "Mo1–N43": 2.2, "C39–N43": 1.47, "N43–C44": 1.46}, "bader_charge_e": -2.35, "bader_charges_e": {"Mo1": 1.2, "C2": 0.02, "C6": 0.34, "C7": 0.01, "C11": 0.03, "N15": -1.11, "C16": -0.39, "C20": 0.35, "C21": 0.03, "C25": 0.02, "N29": -1.11, "C30": 0.28, "N34": -1.1, "C35": 0.3, "C39": 0.27, "N43": -1.09, "C44": 0.29, "O48": -1.16}, "work_function_eV": {"the_layer_alone": 5.01, "with_it": 3.86}, "wavenumbers_cm-1": "722i 65 76 87 94 103 128 130 136 147 155 171 172 183 186 197 208 218 224 232 239 249 255 261 262 272 282 287 292 295 305 314 324 336 343 360 369 375 407 418 420 426 464 493 496 512 525 530 533 540 566 593 658 764 784 873 883 884 887 902 915 922 924 938 968 990 993 997 1000 1007 1023 1053 1059 1094 1103 1107 1112 1115 1133 1138 1141 1165 1168 1180 1184 1189 1324 1329 1336 1347 1353 1357 1362 1365 1366 1379 1391 1392 1408 1409 1413 1420 1422 1423 1430 1434 1435 1439 1444 1449 1455 1461 1473 1480 1742 2785 2794 2822 2824 2833 2852 2870 2878 2888 2890 2902 2911 2913 2922 2935 2961 2977 2981 2984 2987 2995 3003 3023 3042 3055 3061 3079 3080 3147", "to_the_nearest_spectators_Å": ["H32–O(l) 2.27", "H4–O(l) 2.44", "H19–O(l) 2.46"], "structure_Å": "Mo1 0.00 0.00 2.05; C2 -2.34 3.14 3.72; H3 -3.01 3.38 4.56; H4 -2.71 3.68 2.84; H5 -1.35 3.53 3.98; C6 -2.36 1.61 3.49; C7 -1.62 0.94 4.66; H8 -1.68 -0.16 4.61; H9 -2.04 1.24 5.63; H10 -0.55 1.23 4.67; C11 -3.85 1.25 3.50; H12 -4.06 0.18 3.38; H13 -4.37 1.80 2.69; H14 -4.30 1.58 4.45; N15 -1.69 1.19 2.23; C16 4.13 -1.46 2.55; H17 4.63 -0.81 3.31; H18 4.65 -0.15 1.91; H19 4.76 -2.37 2.57; C20 2.69 -1.78 3.07; C21 2.58 -3.31 3.17; H22 1.64 -3.64 3.64; H23 3.42 -3.69 3.77; H24 2.65 -3.81 2.18; C25 2.45 -1.25 4.50; H26 3.13 -1.74 5.21; H27 1.42 -1.46 4.81; H28 2.62 -0.17 4.57; N29 1.67 -1.21 2.15; C30 0.71 3.07 2.63; H31 0.68 3.14 3.74; H32 -0.31 3.23 2.26; H33 1.37 3.91 2.30; N34 1.24 1.79 2.19; C35 2.56 1.70 2.83; H36 2.47 1.83 3.92; H37 3.22 2.52 2.47; H38 3.02 0.74 2.62; C39 -0.69 -3.06 2.59; H40 0.29 -3.25 2.12; H41 -1.38 -3.91 2.40; H42 -0.51 -3.03 3.68; N43 -1.26 -1.80 2.10; C44 -2.64 -1.77 2.57; H45 -2.71 -1.67 3.67; H46 -3.17 -0.89 2.14; H47 -3.18 -2.70 2.31; O48 4.91 0.71 1.25; Mo(s) -1.82 1.28 0.26; Mo(s) -1.00 -1.32 -0.04; Mo(s) 0.96 1.45 -0.01; Mo(s) 1.72 -1.19 0.18; Mo(s) 4.34 -1.21 0.13; Mo(s) 6.37 1.40 -0.06; Mo(s) 3.58 1.45 -0.15; O(l) -1.26 4.93 1.09; O(l) -3.97 4.88 1.13; O(l) 6.71 -2.85 1.17"}}, "notes": ["Some of the clean face's values are from a cell of another width."], "run_times": ["a search for a fragment's layers with the learned potential PET-MAD (137 atoms): 3,365 s on 16 vCPUs (AMD EPYC).", "anneals by molecular dynamics, and relaxations with a learned potential, and not DFT (108 atoms): 168 s on one shared H100.", "relaxations with a learned potential, and not DFT (108 atoms): 2 s on one shared H100.", "rev-vdW-DF2 relaxation of a slab in our DFT code, 4 runs (108 atoms): 84 to 111 s each on 16 vCPUs (AMD EPYC).", "rev-vdW-DF2 single point on a slab in our DFT code, with a search for lower electronic states, 3 runs (108 atoms): 52 to 416 s each on 16 vCPUs (AMD EPYC).", "a search for a fragment's poses with the learned potential PET-MAD (147 atoms): 1,526 s on 16 vCPUs (AMD EPYC).", "a search for a step's saddles with the learned potential PET-MAD, 3 runs (148 to 156 atoms): 1,206 to 2,652 s each on 16 vCPUs (AMD EPYC, Intel Xeon).", "a search for a fragment's poses among spectators with the learned potential PET-MAD (155 atoms): 2,257 s on 16 vCPUs (AMD EPYC).", "rev-vdW-DF2 search for a saddle and its ends in our DFT code, with the learned potential PET-MAD choosing the steps, 3 runs (156 atoms): 626 to 2,494 s each on 16 vCPUs (AMD EPYC).", "r²SCAN+rVV10 single point on a slab in our DFT code, with a search for lower electronic states, 2 runs (108 to 156 atoms): 346 to 600 s each on 16 vCPUs (AMD EPYC).", "optB88-vdW single point on a slab in our DFT code, with a search for lower electronic states, 2 runs (108 to 156 atoms): 77 to 266 s each on 16 vCPUs (AMD EPYC).", "RPBE single point on a slab in our DFT code, with a search for lower electronic states, 2 runs (108 to 156 atoms): 122 to 186 s each on 16 vCPUs (AMD EPYC).", "a run of our DFT code that needed more memory (156 atoms): 389 s on 16 vCPUs (AMD EPYC).", "rev-vdW-DF2 single point on a slab in our DFT code, with a search for lower electronic states (156 atoms): 456 s on 32 vCPUs (AMD EPYC).", "rev-vdW-DF2 force constants of an adsorbate by finite differences in our DFT code, 8 runs (156 atoms): 1,872 to 2,229 s each on 16 vCPUs (AMD EPYC)."]}